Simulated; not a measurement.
{"formula": "C7H12AlBCl6N2", "space_group": "P2_1", "property": "orbital make-up of the electronic states", "method": {"name": "r²SCAN+rVV10, with Löwdin's projections of the states", "program": "our DFT code", "known_error": "In our tests on 61 crystals, our DFT code and VASP agreed within 0.05 eV on a centre and 1 point on a share nine times in ten, but another choice of orbitals often changes a share by 10 to 60% of itself, and typically moves a centre by 0.1 eV, or by 0.3 for an early metal's d and 0.7 for a metal's p."}, "notes": ["Our DFT code projects the states on free atoms' orbitals, made orthogonal by Löwdin's method, and our own script averages over energy, so counts and shares are approximate.", "A shell's centre is the mean energy of the middle 80% of its filled states, over all its element's atoms, and its marks are the means around their 10% and 90% points. Its count includes its share of the bonds, so a formally empty shell has one too.", "Energies are from the valence-band top, and states are counted down to −12 eV. A shell may have gaps between its marks, so its centre is a mean and needn't be a level. Weight in a distant band can pull a mark far out, and the centre too.", "The shares of the highest filled and the lowest empty state are means over any states that are degenerate with them. Those within 0.3 eV can differ, since a flatter band nearby can outweigh that state.", "The rest of the states lies in shells that aren't named, such as most elements' outer s, or in no orbital, as between the atoms.", "The remaining notes are on the crystal's structure and ground state.", "In a crystal of molecules, the gap in r²SCAN+rVV10 was typically 35 to 45% narrower than by G₀W₀ in our tests."], "caution": "Some of these results are doubtful; see the notes after them.", "structure": {"cell": {"a": 8.252, "b": 10.398, "c": 8.865, "beta": 94.61}, "sites": [["N", "2a", 0.0807, 0, 0.2503], ["N", "2a", 0.2461, 0.9935, 0.0724], ["H", "2a", 0.0159, 0.5173, 0.5419], ["H", "2a", 0.0983, 0.6253, 0.6817], ["H", "2a", 0.1178, 0.8123, 0.4748], ["H", "2a", 0.1551, 0.4598, 0.6897], ["H", "2a", 0.2415, 0.9418, 0.5452], ["H", "2a", 0.2376, -0.0067, 0.8354], ["H", "2a", 0.331, 0.8055, 0.4674], ["H", "2a", 0.3642, 0.1133, 0.9264], ["H", "2a", 0.4261, 0.9495, 0.93], ["H", "2a", 0.4254, 0.4358, 0.7973], ["H", "2a", 0.4967, 0.7979, 0.2874], ["H", "2a", 0.4913, 0.8091, 0.0883], ["Al", "2a", 0.2795, 0.3408, 0.3458], ["B", "2a", 0.0215, 0.6188, 0.9977], ["C", "2a", 0.0567, 0.5274, 0.6609], ["C", "2a", 0.0996, 0.0401, 0.1068], ["C", "2a", 0.2118, 0.9289, 0.3046], ["C", "2a", 0.2259, 0.869, 0.4563], ["C", "2a", 0.3169, 0.9248, 0.1914], ["C", "2a", 0.3232, 0.0141, 0.9319], ["C", "2a", 0.4782, 0.8633, 0.1919], ["Cl", "2a", 0.0443, 0.2095, 0.8534], ["Cl", "2a", 0.0473, 0.3646, 0.2178], ["Cl", "2a", 0.2301, 0.618, 0.9738], ["Cl", "2a", 0.2354, 0.2203, 0.5345], ["Cl", "2a", 0.3742, 0.5233, 0.4191], ["Cl", "2a", 0.4487, 0.2449, 0.2128]], "relaxed_in": "r²SCAN+rVV10", "starting_structure": "a measured one from the Crystallography Open Database"}, "values": {"filled_shells": {"N 2p": {"electrons_per_atom": 3.1, "centre_eV": -5.82, "lower_mark_eV": -10.4, "upper_mark_eV": -1.4}, "H 1s": {"electrons_per_atom": 0.7, "centre_eV": -5.02, "lower_mark_eV": -10.3, "upper_mark_eV": -2.8}, "Al 3p": {"electrons_per_atom": 0.8, "centre_eV": -2.8, "lower_mark_eV": -3.4, "upper_mark_eV": -1.9}, "B 2p": {"electrons_per_atom": 1.5, "centre_eV": -4.69, "lower_mark_eV": -7.7, "upper_mark_eV": -2.9}, "C 2p": {"electrons_per_atom": 2.9, "centre_eV": -4.79, "lower_mark_eV": -8.4, "upper_mark_eV": -1.7}, "Cl 3p": {"electrons_per_atom": 5.4, "centre_eV": -2.14, "lower_mark_eV": -4.6, "upper_mark_eV": -1.0}}, "shares_within_0.3_eV_of_the_valence_band_top_percent": {"C 2p": 78, "Cl 3p": 9, "H 1s": 9, "B 2p": 2, "N 2p": 1, "the rest": 1}, "shares_within_0.3_eV_of_the_conduction_band_bottom_percent": {"B 2p": 35, "N 2p": 22, "C 2p": 19, "Cl 3p": 14, "H 1s": 4, "the rest": 5}, "shares_of_the_highest_filled_state_percent": {"C 2p": 78, "Cl 3p": 9, "H 1s": 8, "B 2p": 2, "N 2p": 1, "the rest": 1}, "shares_of_the_lowest_empty_state_percent": {"B 2p": 35, "N 2p": 22, "C 2p": 19, "Cl 3p": 14, "H 1s": 4, "the rest": 6}}, "ground_state": {"method": "r²SCAN+rVV10", "program": "our DFT code", "energy_above_hull_meV_per_atom": 128, "magnetic_order": "none"}, "notes_on_the_results": {"notes": ["What a shell has below the lowest energy that is counted, as in the 2s bands of N, O and F, is left out, so its count can be short. That limit may run through a band here, so the marks and centres of N 2p and H 1s may depend on it."]}, "run_times": {"this_property": ["Our DFT code, r²SCAN+rVV10 single point with density of states (58 atoms, 3×3×3 k-mesh, 294-point k-mesh for the density of states): 6.2 min on 16 vCPUs (Intel Xeon)."]}}